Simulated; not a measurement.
{"title": "Si₂H₆(g) + H* → SiH₃* + SiH₄(g), at a surface Si atom on H-covered Si(001)-2×1, with one P atom just under the site", "sort": "exchange with a surface group", "process": "epitaxy on Si from the vapour, or its doping, pretreatment or contamination", "equation": "Si₂H₆(g) + H* → SiH₃* + SiH₄(g)", "surface": "H-covered Si(001)-2×1, with one P atom just under the site: rows of dimers, eight to a cell. Each dangling bond bears H. The site is a surface Si atom. In the equation, * marks a group on the surface.", "molecules": ["disilane"], "series": [{"series": "exchange with a surface group, as a guest atom changes (reaction: Si₂H₆(g) + H* → SiH₃* + SiH₄(g); crystal: Si; face: (001)-2×1; cover of the other sites: H; at a surface Si atom)", "what_changes": "a guest atom", "here": "with one P atom just under the site"}, {"series": "exchange with a surface group, as the reaction changes (crystal: Si; face: (001)-2×1; cover of the other sites: H; a guest atom: with one P atom just under the site; at a surface Si atom)", "what_changes": "the reaction", "here": "Si₂H₆(g) + H* → SiH₃* + SiH₄(g)"}], "method": {"slab": "The slab has 7 atomic layers, and was built at the bulk's r²SCAN+rVV10 lattice constants. Its lowest two layers are held, as is the underside's ending of H. The top's reconstruction and cover were chosen, and weren't tested against others. For this record DFT relaxed all but the 64 held atoms of the slab's 160 (Si₁₁₁PH₄₈), in a periodic cell of 15.37 by 15.37 Å at 90° (2.36 nm²) that is 27.5 Å high.", "dft": "Plane-wave PAW DFT in our DFT code, with a cutoff of 510 eV (around which the plane waves fade out), the single k-point (0.25, 0.25), Gaussian smearing of 0.02 eV and a dipole correction. Each gas is one molecule in a box, at the same cutoff. Structures were converged on r²SCAN+rVV10's own forces, to 0.03 eV/Å unless a doubt says otherwise, by our optimiser, in which a learned potential only chooses the next point. Each energy is then a single point with a search for lower electronic states, magnetic ones included. The values in HSE06-D3(BJ), rev-vdW-DF2 and RPBE are such single points on r²SCAN+rVV10's structures, and not those methods' own minima or saddles. RPBE has no dispersion term, so can put a state that dispersion binds, as it does a large adsorbed molecule, far too high.", "search": "Paths were searched with the potential PET-MAD (PET-MAD-S 1.6, learned from r²SCAN without spin), with D3(BJ) added. From 2 choices of reacting atoms it relaxed 112 poses with the bonds half made, tried to climb from 18 of them to saddles, and drove the bonds from 10 other starts, and found 11 paths, repeats included. The choices were of these sorts: the two bonds swap partners; the molecule's Si atom gives one of its own H atoms to the leaving group, and takes the surface's. 4 of the lowest paths were then tried in DFT. The record gives one that runs downhill from the gas if there is one, and otherwise the lowest, preferring those without side reactions. Each saddle has a negative curvature in DFT, and was followed down on both sides. A lower path, or another reaction altogether, may exist. Any barrier between the gas and the path's start wasn't searched for in DFT.", "zero_point_terms": "They are harmonic, from the vibrations of 14 atoms at and around the reacting bonds, with all the others held. Each is for r²SCAN+rVV10's own states, and needn't suit a method whose value is between others."}, "known_errors": ["This sort of step hasn't been checked against measurements. Where 17 of our saddles' energies from the gas were set against experiments, mostly for small molecules on silicon and metals, r²SCAN+rVV10 was off by 0.38 eV on average (70% of their mean size), and too low in 16. On the same structures the error was 0.30 eV (55%) in rev-vdW-DF2, 0.28 eV (51%) in RPBE.", "In 94 random steps of this kind, a second search with two to four times the tries found a path more than 0.1 eV lower, or one with no barrier, in 6, where barriers averaged 1.0 eV. Six slower ones hadn't ended, and neither search can find a mechanism that wasn't among its routes.", "On our structures, mostly of non-metals, VASP's single points repeated 133 of r²SCAN+rVV10's barriers to 0.008 eV on average (1% of their mean size), and 159 reaction energies to 0.012 eV (1%). A finer k-mesh moved such values by under 0.01 eV on average (under 1%), and by 0.17 eV at most.", "Energies are electronic ones, extrapolated to no smearing, with no zero-point, thermal or entropy terms and no spin–orbit coupling. They hold for this slab and coverage, and the slab's size wasn't varied for this case."], "reacting_bonds": {"site_and_mechanism": "the molecule's Si atom gives one of its own H atoms to the leaving group, and takes the surface's", "bonds_to_form": ["Si161–Si11", "Si161–H159", "H166–Si162"], "bonds_to_break": ["Si161–Si162", "Si161–H166", "Si11–H159"]}, "outcome": "One saddle was found on the path.", "values": [{"quantity": "barrier", "definition": "The energy of the saddle less that of the adsorbed complex. The path itself starts 0.07 eV above the latter, and no barrier between those two was calculated.", "eV": {"r²SCAN+rVV10": 1.9, "HSE06-D3(BJ)": 1.91, "rev-vdW-DF2": 1.79, "RPBE": 1.56}, "agreement": "The slab's 3 methods with dispersion span 0.12 eV, or 6% of r²SCAN+rVV10's value.", "zero_point_term_to_add_eV": {"r²SCAN+rVV10": -0.05}}, {"quantity": "saddle's energy from the gas", "definition": "The energy of the saddle less that of the reactants apart. It's negative where the saddle lies below the gas's level.", "eV": {"r²SCAN+rVV10": 1.57, "HSE06-D3(BJ)": 1.4, "rev-vdW-DF2": 1.45, "RPBE": 1.96}, "agreement": "The slab's 3 methods with dispersion agree on the sign, and span 0.17 eV, or 11% of r²SCAN+rVV10's value. RPBE, without dispersion, has the same sign as r²SCAN+rVV10.", "zero_point_term_to_add_eV": {"r²SCAN+rVV10": -0.01}}, {"quantity": "reverse barrier", "definition": "The energy of the saddle less that of the path's end.", "eV": {"r²SCAN+rVV10": 2.0, "HSE06-D3(BJ)": 2.01, "rev-vdW-DF2": 1.91, "RPBE": 1.85}, "agreement": "The slab's 3 methods with dispersion span 0.10 eV, or 5% of r²SCAN+rVV10's value.", "zero_point_term_to_add_eV": {"r²SCAN+rVV10": -0.03}}, {"quantity": "largest rise", "definition": "Each method's own largest rise from one state to a later one, between the reactants and the products, among the states that it calculated. In r²SCAN+rVV10 it's from the adsorbed complex to the saddle.", "eV": {"r²SCAN+rVV10": 1.9, "HSE06-D3(BJ)": 1.91, "rev-vdW-DF2": 1.79, "RPBE": 1.96}, "agreement": "The slab's 3 methods with dispersion span 0.12 eV, or 6% of r²SCAN+rVV10's value.", "zero_point_term_to_add_eV": {"r²SCAN+rVV10": -0.05}}, {"quantity": "adsorption energy", "definition": "The energy of the adsorbed complex less that of the reactants apart. It's negative where the gas binds, before it reacts. Only places near the reacting sites were searched.", "eV": {"r²SCAN+rVV10": -0.33, "HSE06-D3(BJ)": -0.52, "rev-vdW-DF2": -0.34, "RPBE": 0.4}, "agreement": "The slab's 3 methods with dispersion agree on the sign, and span 0.19 eV, or 58% of r²SCAN+rVV10's value. RPBE, without dispersion, has the opposite sign to r²SCAN+rVV10.", "zero_point_term_to_add_eV": {"r²SCAN+rVV10": 0.04}}, {"quantity": "reaction energy", "definition": "The energy of the products apart less that of the reactants apart. It's negative where the step releases energy. The surface after was relaxed from this path's end, and may not be in its lowest form.", "eV": {"r²SCAN+rVV10": -0.27, "HSE06-D3(BJ)": -0.37, "rev-vdW-DF2": -0.31, "RPBE": -0.04}, "agreement": "The slab's 3 methods with dispersion agree on the sign, and span 0.10 eV, or 37% of r²SCAN+rVV10's value. RPBE, without dispersion, has the same sign as r²SCAN+rVV10.", "zero_point_term_to_add_eV": {"r²SCAN+rVV10": -0.01}}, {"quantity": "reaction energy before anything leaves", "definition": "The energy of the path's end less that of the reactants apart.", "eV": {"r²SCAN+rVV10": -0.43, "HSE06-D3(BJ)": -0.61, "rev-vdW-DF2": -0.47, "RPBE": 0.11}, "agreement": "The slab's 3 methods with dispersion agree on the sign, and span 0.18 eV, or 42% of r²SCAN+rVV10's value. RPBE, without dispersion, has the opposite sign to r²SCAN+rVV10.", "zero_point_term_to_add_eV": {"r²SCAN+rVV10": 0.03}}, {"quantity": "desorption energy of what leaves", "definition": "The energy of the products apart less that of the path's end. It includes the surface's relaxation afterwards, and no barrier to it was searched for.", "eV": {"r²SCAN+rVV10": 0.16, "HSE06-D3(BJ)": 0.24, "rev-vdW-DF2": 0.16, "RPBE": -0.15}, "agreement": "The slab's 3 methods with dispersion agree on the sign, and span 0.08 eV, or 50% of r²SCAN+rVV10's value. RPBE, without dispersion, has the opposite sign to r²SCAN+rVV10.", "zero_point_term_to_add_eV": {"r²SCAN+rVV10": -0.04}}], "rate_constants": {"about": "log₁₀ of rates in s⁻¹ over one saddle at one site, by harmonic transition-state theory. Each takes its method's energies, and r²SCAN+rVV10's quantum vibrations of the atoms that the zero-point terms cover, with those under 50 cm⁻¹ raised to that. The spread is that of the methods with dispersion. It isn't the whole error, since tunnelling, other paths, anharmonic motion and the other atoms' entropy are left out. None is given where a barrier is too low for the theory, or from a molecule that the method binds by under 3kT. They haven't been checked against measurements, and aren't rates of growth or etching.", "tables": [{"of": "From the gas over the saddle. It's for a free site and an ideal gas at 1 Torr, and holds while adsorbed molecules mostly desorb again. None is given where they would mostly fill the site.", "rates": [{"celsius": 400, "log10_per_second": {"r²SCAN+rVV10": -9.8, "HSE06-D3(BJ)": -8.4, "rev-vdW-DF2": -8.8, "RPBE": -12.7}, "spread_in_decades": 1.4}, {"celsius": 600, "log10_per_second": {"r²SCAN+rVV10": -6.9, "HSE06-D3(BJ)": -5.9, "rev-vdW-DF2": -6.2, "RPBE": -9.1}, "spread_in_decades": 1.0}, {"celsius": 800, "log10_per_second": {"r²SCAN+rVV10": -5.1, "HSE06-D3(BJ)": -4.2, "rev-vdW-DF2": -4.5, "RPBE": -6.9}, "spread_in_decades": 0.9}, {"celsius": 1000, "log10_per_second": {"r²SCAN+rVV10": -3.8, "HSE06-D3(BJ)": -3.1, "rev-vdW-DF2": -3.3, "RPBE": -5.3}, "spread_in_decades": 0.7}]}, {"of": "From the adsorbed complex over the saddle. The molecule can desorb instead, so this doesn't rank gases by how readily they react.", "rates": [{"celsius": 400, "log10_per_second": {"r²SCAN+rVV10": -1.2, "HSE06-D3(BJ)": -1.3, "rev-vdW-DF2": -0.3, "RPBE": null}, "spread_in_decades": 1.0}, {"celsius": 600, "log10_per_second": {"r²SCAN+rVV10": 2.0, "HSE06-D3(BJ)": 1.9, "rev-vdW-DF2": 2.7, "RPBE": null}, "spread_in_decades": 0.8}, {"celsius": 800, "log10_per_second": {"r²SCAN+rVV10": 4.0, "HSE06-D3(BJ)": 4.0, "rev-vdW-DF2": 4.6, "RPBE": null}, "spread_in_decades": 0.6}, {"celsius": 1000, "log10_per_second": {"r²SCAN+rVV10": null, "HSE06-D3(BJ)": 5.4, "rev-vdW-DF2": null, "RPBE": null}}]}, {"of": "Backwards from the path's end over the saddle. The molecule can desorb instead, so this doesn't rank gases by how readily they react.", "rates": [{"celsius": 400, "log10_per_second": {"r²SCAN+rVV10": null, "HSE06-D3(BJ)": -3.3, "rev-vdW-DF2": null, "RPBE": null}}]}]}, "notes": ["HSE06-D3(BJ)'s values are less sure, since the program warned of the surface before the step, the saddle, the path's end, the adsorbed complex and the surface after the step (gap may close, dispersion reference change)."], "states": {"about": "All of these are r²SCAN+rVV10's, unless a key names another method. An atom's number is its place in the cell, and a bonded neighbour is any atom within about 1.3 times the sum of the covalent radii, which at a saddle can be a mere contact. Energies count from the surface before the step, with any arriving gas far away. An imaginary wavenumber is from DFT's curvature along a direction that the optimiser's model gave, so its size is a lower limit. Stiff vibrations are the harmonic ones above 1300 cm⁻¹, of the atoms around the reacting bonds alone. Bader's charges are left out where their basins were doubtful, and on a slab with covalent bonds between like atoms, where their signs can mislead. Löwdin's are on another scale, and are too positive by the electrons that their orbitals miss, as their mean shows. Atoms' moments are Hirshfeld's. A slab's gap and edges are those of the whole thin slab at its k-points, surface states and underside included, so they aren't the material's own. Those points omit Γ, so they can overstate even the slab's gap, and serve only to compare states. Where a molecule has no bound empty level, its LUMO is a state of its box. The dipole is the whole cell's, and is positive where its positive end is on top.", "in_order": [{"state": "the surface before the step", "is": "a minimum", "lengths_Å": {"Si11–H159": 1.49}, "stiff_vibrations_per_cm": [2154, 2163], "bonded_neighbours_Å": {"Si11": "H159 1.49, P23 2.32, Si27 2.33, Si12 2.39", "H159": "Si11 1.49"}, "loewdin_charges_e": {"Si11": 0.22, "H159": -0.05, "mean of all atoms": 0.04}, "moments_muB": {"cell": 1.0}, "gap_eV": {"r²SCAN+rVV10": 0.14, "HSE06-D3(BJ)": 0.3}, "band_edges_from_the_vacuum_eV": {"r²SCAN+rVV10": {"highest_filled": -3.57, "lowest_empty": -3.43}, "HSE06-D3(BJ)": {"highest_filled": -3.53, "lowest_empty": -3.23}}, "dipole_e_Å": 0.26}, {"state": "the arriving gas", "is": "a molecule of Si₂H₆", "lengths_Å": {"H166–Si162": 3.17, "Si161–Si162": 2.34, "Si161–H166": 1.48}, "stiff_vibrations_per_cm": [2209, 2214, 2215, 2216, 2224, 2225], "bonded_neighbours_Å": {"Si161": "H166 1.48, H167 1.48, H168 1.48, Si162 2.34", "Si162": "H165 1.48, H164 1.48, H163 1.48, Si161 2.34", "H166": "Si161 1.48"}, "loewdin_charges_e": {"Si161": 0.4, "Si162": 0.4, "H166": -0.07, "mean of all atoms": 0.05}, "homo_lumo_gap_eV": {"r²SCAN+rVV10": 7.19, "HSE06-D3(BJ)": 7.45}}, {"state": "the adsorbed complex", "is": "a minimum off the path, the lowest that was found with the gas whole, which may lie at another site", "energy_eV": -0.33, "lengths_Å": {"H166–Si162": 3.19, "Si161–Si162": 2.35, "Si161–H166": 1.49, "Si162–H159": 2.77, "Si162–H154": 2.8}, "stiff_vibrations_per_cm": [2152, 2158, 2184, 2194, 2202, 2208, 2211, 2217], "bonded_neighbours_Å": {"H154": "Si10 1.49", "H159": "Si11 1.49", "Si161": "H166 1.49, H167 1.49, H168 1.49, Si162 2.35", "Si162": "H165 1.49, H164 1.49, H163 1.49, Si161 2.35", "H166": "Si161 1.49"}, "loewdin_charges_e": {"H154": -0.07, "H159": -0.08, "Si161": 0.37, "Si162": 0.37, "H166": -0.06, "mean of all atoms": 0.04}, "moments_muB": {"cell": 1.0}, "gap_eV": {"r²SCAN+rVV10": 0.14, "HSE06-D3(BJ)": 0.31}, "dipole_e_Å": 0.24}, {"state": "the path's start", "is": "a minimum", "energy_eV": -0.25, "lengths_Å": {"Si161–Si11": 4.81, "Si161–H159": 3.81, "H166–Si162": 3.16, "Si161–Si162": 2.34, "Si161–H166": 1.49, "Si11–H159": 1.49}}, {"state": "the saddle", "is": "a saddle", "energy_eV": 1.57, "lengths_Å": {"Si161–Si11": 3.1, "Si161–H159": 2.19, "H166–Si162": 1.57, "Si161–Si162": 2.59, "Si161–H166": 1.82, "Si11–H159": 1.51}, "angles_deg": {"Si162–Si161–Si11": 150, "H166–Si161–Si11": 171, "H159–Si11–Si161": 40, "Si162–Si161–H159": 173, "H166–Si161–H159": 148, "Si11–H159–Si161": 113, "Si161–Si162–H166": 44, "Si161–H166–Si162": 99}, "imaginary_wavenumber_per_cm": 56, "stiff_vibrations_per_cm": [1736, 2044, 2097, 2115, 2165, 2165, 2237, 2264], "bonded_neighbours_Å": {"Si11": "H159 1.51, Si27 2.33, Si12 2.38, P23 2.33", "H159": "Si11 1.51", "Si161": "H167 1.50, H168 1.51, H166 1.82, Si162 2.59", "Si162": "H165 1.48, H164 1.48, H163 1.49, H166 1.57, Si161 2.59", "H166": "Si162 1.57, Si161 1.82"}, "loewdin_charges_e": {"Si11": 0.23, "H159": -0.05, "Si161": 0.09, "Si162": 0.6, "H166": -0.01, "mean of all atoms": 0.04}, "moments_muB": {"cell": 1.0}, "gap_eV": {"r²SCAN+rVV10": 0.16, "HSE06-D3(BJ)": 0.32}, "dipole_e_Å": 0.32}, {"state": "the path's end", "is": "a minimum", "energy_eV": -0.43, "lengths_Å": {"Si161–Si11": 2.34, "Si161–H159": 1.48, "H166–Si162": 1.48, "Si161–Si162": 5.26, "Si161–H166": 5.16, "Si11–H159": 3.17}, "stiff_vibrations_per_cm": [2152, 2190, 2211, 2219, 2220, 2230, 2234, 2240], "bonded_neighbours_Å": {"Si11": "P23 2.33, Si27 2.34, Si161 2.34, Si12 2.40", "H159": "Si161 1.48", "Si161": "H159 1.48, H167 1.49, H168 1.49, Si11 2.34", "Si162": "H163 1.48, H166 1.48, H165 1.48, H164 1.48", "H166": "Si162 1.48"}, "loewdin_charges_e": {"Si11": 0.07, "H159": -0.06, "Si161": 0.4, "Si162": 0.54, "H166": -0.08, "mean of all atoms": 0.04}, "moments_muB": {"cell": 1.0}, "gap_eV": {"r²SCAN+rVV10": 0.14, "HSE06-D3(BJ)": 0.3}, "dipole_e_Å": 0.29}, {"state": "the surface after the step", "is": "a minimum", "lengths_Å": {"Si161–Si11": 2.34, "Si161–H159": 1.49, "Si11–H159": 3.17}, "stiff_vibrations_per_cm": [2152, 2194, 2211, 2217], "bonded_neighbours_Å": {"Si11": "P23 2.33, Si27 2.34, Si161 2.34, Si12 2.39", "H159": "Si161 1.49", "Si161": "H167 1.48, H159 1.49, H168 1.49, Si11 2.34"}, "loewdin_charges_e": {"Si11": 0.07, "H159": -0.06, "Si161": 0.4, "mean of all atoms": 0.04}, "moments_muB": {"cell": 1.0}, "gap_eV": {"r²SCAN+rVV10": 0.14, "HSE06-D3(BJ)": 0.3}, "band_edges_from_the_vacuum_eV": {"r²SCAN+rVV10": {"highest_filled": -3.56, "lowest_empty": -3.42}, "HSE06-D3(BJ)": {"highest_filled": -3.52, "lowest_empty": -3.22}}, "dipole_e_Å": 0.27}, {"state": "the leaving gas", "is": "a molecule of SiH₄", "lengths_Å": {"H166–Si162": 1.48}, "stiff_vibrations_per_cm": [2236, 2242, 2243, 2244], "bonded_neighbours_Å": {"Si162": "H163 1.48, H165 1.48, H166 1.48, H164 1.48", "H166": "Si162 1.48"}, "loewdin_charges_e": {"Si162": 0.56, "H166": -0.08, "mean of all atoms": 0.05}, "homo_lumo_gap_eV": {"r²SCAN+rVV10": 8.81, "HSE06-D3(BJ)": 9.02}}]}, "structures": {"about": "Positions in Å of the reacting groups and the atoms that hold them, with the vacuum along +z. The slab is periodic in its plane, so two bonded atoms may be printed a cell apart. The minima and saddles are r²SCAN+rVV10's.", "the path's start": "Si11 8.40 7.67 14.85; Si12 10.79 7.69 14.94; P23 7.85 5.77 13.64; Si27 7.79 9.62 13.73; H159 7.75 7.44 16.18; Si161 9.04 4.96 18.77; Si162 9.67 2.71 18.68; H163 8.99 1.96 19.77; H164 9.30 2.09 17.38; H165 11.14 2.58 18.86; H166 9.51 5.56 20.04; H167 9.62 5.73 17.64; H168 7.56 5.09 18.71", "the saddle": "Si11 8.42 7.70 14.84; Si12 10.81 7.71 14.95; P23 7.83 5.75 13.69; Si27 7.79 9.64 13.71; H159 7.69 7.59 16.15; Si161 8.75 6.34 17.61; Si162 9.96 4.64 19.14; H163 9.98 4.24 20.57; H164 9.45 3.49 18.36; H165 11.31 5.11 18.77; H166 8.92 5.79 19.34; H167 9.01 7.67 18.26; H168 7.30 6.13 17.97", "the path's end": "Si11 8.38 7.67 14.87; Si12 10.78 7.69 14.94; P23 7.85 5.76 13.62; Si27 7.79 9.62 13.72; H159 6.94 8.60 17.53; Si161 7.28 7.30 16.91; Si162 8.54 2.44 18.48; H163 8.93 1.52 19.57; H164 9.30 2.09 17.25; H165 8.86 3.83 18.86; H166 7.08 2.31 18.21; H167 8.12 6.51 17.85; H168 6.03 6.54 16.64"}, "run_times": ["relaxations with the learned potential PET-MAD and D3(BJ) (160 atoms): 26 s on 8 vCPUs (AMD EPYC).", "search for the step's paths with the learned potential PET-MAD and D3(BJ) (168 atoms): 9,603 s on 16 vCPUs (AMD EPYC).", "r²SCAN+rVV10 relaxation in our DFT code, with the learned potential PET-MAD choosing the steps, 5 runs (160 to 168 atoms): 218 to 344 s each on 16 vCPUs (AMD EPYC, Intel Xeon).", "r²SCAN+rVV10 single point in our DFT code, with a search for lower electronic states, 8 runs (160 to 168 atoms): 201 to 367 s each on 16 vCPUs (AMD EPYC).", "r²SCAN+rVV10 relaxation of a molecule in our DFT code, with the learned potential PET-MAD choosing the steps, 2 runs (5 to 8 atoms): 16 to 34 s each on 8 vCPUs (AMD EPYC).", "r²SCAN+rVV10 single point of a molecule in our DFT code, with a search for lower electronic states, 2 runs (5 to 8 atoms): 25 to 40 s each on 8 vCPUs (AMD EPYC).", "r²SCAN+rVV10 search for saddles and their ends in our DFT code, with the learned potential PET-MAD choosing the steps (168 atoms): 6,481 s on 16 vCPUs (AMD EPYC).", "rev-vdW-DF2 single point of a molecule in our DFT code, with a search for lower electronic states, 2 runs (5 to 8 atoms): 11 to 23 s each on 8 vCPUs (AMD EPYC).", "RPBE single point of a molecule in our DFT code, with a search for lower electronic states, 2 runs (5 to 8 atoms): 6 to 11 s each on 8 vCPUs (AMD EPYC).", "HSE06-D3(BJ) single point of a molecule in our DFT code, with a search for lower electronic states, 2 runs (5 to 8 atoms): 13 to 25 s each on 8 vCPUs (AMD EPYC).", "rev-vdW-DF2 single point in our DFT code, with a search for lower electronic states (160 atoms): 152 s on 16 vCPUs (AMD EPYC).", "RPBE single point in our DFT code, with a search for lower electronic states (160 atoms): 157 s on 16 vCPUs (AMD EPYC).", "HSE06-D3(BJ) single point in our DFT code, with a search for lower electronic states (160 atoms): 24 s on one H100.", "rev-vdW-DF2 single points on 4 structures in our DFT code, with a search for lower electronic states (168 atoms): 825 s on 16 vCPUs (AMD EPYC).", "RPBE single points on 4 structures in our DFT code, with a search for lower electronic states (168 atoms): 1,257 s on 16 vCPUs (Intel Xeon).", "HSE06-D3(BJ) single points on 4 structures in our DFT code, with a search for lower electronic states (168 atoms): 92 s on one H200.", "r²SCAN+rVV10 force constants by finite differences in our DFT code, 5 runs (160 to 168 atoms): 1,569 to 4,108 s each on 16 vCPUs (AMD EPYC, Intel Xeon).", "r²SCAN+rVV10 force constants by finite differences in our DFT code, 2 runs (5 to 8 atoms): 80 to 112 s each on 8 vCPUs (AMD EPYC)."]}